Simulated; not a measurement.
{"material": "ZrO2 with Fe on 12.5% of the cation sites and compensating vacancies on 3.12% of the O sites, stress-free", "wanted": "its permittivity, stiffness and piezoelectric constants", "series": ["ZrO2 with 4 X on cation sites and 2 anion vacancies, in a cell of 32 formula units, stress-free: the element X changes", "Fluorite oxides with 4 Fe on cation sites and 2 anion vacancies, in a cell of 32 formula units, stress-free: the host changes", "ZrO2 with 2n Fe on cation sites and n anion vacancies, in a cell of 32 formula units, stress-free: the number n changes"], "method": "Plane-wave PAW DFT in our DFT code, at 0 K, in a neutral periodic cell of 32 formula units, Zr28Fe4O62, with a smooth cutoff centred at 570 eV (510 in HSE06). Structures were searched with the learned potential PET-MAD, and relaxed on the forces of r²SCAN+rVV10. The cations are in one fixed quasi-random arrangement. Vacancies and guest anions are on the lowest sites that a search of each stress-free phase found. The search for the tetragonal phase leans against forms in which Hf and Zr lose their eighth bond, so such a form can lie lower. The cell's edges are relaxed and its angles held, but for the monoclinic one. The moments of Fe start high and parallel, and there is no Hubbard U. Values in r²SCAN, PBEsol, LDA and HSE06 are each relaxed again in that functional, on its own lattice. Gaps are between the last filled and the first empty level on four k-points that include Γ, after a search for lower electronic states. Optical permittivities and Born charges are by perturbation theory, on k-points that our DFT code refines. The ions' harmonic response, the stiffness and the Berry phases are by finite differences on the k-point (¼, ¼, ¼), and in HSE06 on those four points.", "definitions": "Permittivities are relative and at fixed strain, stiffnesses are at fixed field, and piezoelectric constants are the proper ones. All are those of one domain, with no part from moving walls, hopping defects or a change of phase. Axes 1, 2 and 3 are x, y and z, which lie along or near each cell's a, b and c. In the polar phase a is the long axis, and c points along the polarisation as counted from the fluorite structure. The tetragonal phase has a cell like the fluorite's, and its fourfold axis is that of its largest shift, which is usually a. d33f is along c, with the plane across it clamped. A mean is a third of the trace. The effective polar frequency is that at which one vibration with all the Born charges' strength would give the ions' part of the permittivity. The shifts are means along axis 3, for a field or a strain along it, and linearity is tested only there. Coordinations are Hoppe's effective ones.", "known_errors": ["Mean errors of r²SCAN+rVV10 against measurements at room temperature, with marks that were set beforehand: monoclinic and polar fluorites' static permittivity, 17% on 4 values (mark 25%); bulk yttria-stabilised zirconia's static permittivity, 21% on 4 values (mark 20%) and 44% on 1 change with doping, which misses; doped tetragonal and cubic films' static permittivity, 41% on 6 values (mark 25%), which misses; yttria-stabilised zirconia's optical permittivity, 9% on 1 value (mark 10%).", "For HfO2 and its alloys alone, the sizes were off by these amounts: static permittivity −31 to +145% (8 values).", "For ZrO2 and its alloys alone, the sizes were off by these amounts: static permittivity −11 to +27% (6 values); optical permittivity +9% (1 value).", "Laboratories differ by up to about half on these permittivities. Stiffnesses, piezoelectric constants, strained films and uncompensated vacancies weren't checked against measurements.", "Against denser k-meshes, in one or two doped cells, the semilocal permittivities, stiffnesses and e33 moved by 0.2% at most, and the shears' e by under 2%, but the one k-point splits tetragonal HfO2's two equal principal values by up to 6%.", "In 16 polar cells VASP, along our DFT code's patterns of shifts, differed on average by 2.9% in the ions' part of ε33, 3.7% in e33 and 0.6% in C33.", "In 3 doped hafnias, the standard deviation between two or three quasi-random arrangements was 0 to 2% in the monoclinic phase's mean static permittivity, 1 to 5% in the polar one's, 18 to 39% in the tetragonal one's and 7 to 43% in e33.", "In 5 doped zirconias, the standard deviation between two or three quasi-random arrangements was 0 to 1% in the monoclinic phase's mean static permittivity, 1 to 10% in the polar one's, 2 to 7% in the tetragonal one's and 3 to 32% in e33."], "doubts": ["Some of these results are doubtful; see the notes after them."], "phases": {"polar orthorhombic (Pca2₁)": {"mean_static_permittivity": {"r²SCAN+rVV10": 27.9, "r²SCAN": 28.2, "PBEsol": 30.1, "LDA": 30.2, "HSE06": 26.7}, "static_permittivity_11_22_33": {"r²SCAN+rVV10": [22.1, 27.8, 33.7], "r²SCAN": [22.0, 28.8, 33.7], "PBEsol": [23.5, 30.2, 36.8], "LDA": [22.7, 29.2, 38.5], "HSE06": [21.1, 27.2, 31.7]}, "mean_optical_permittivity": {"r²SCAN+rVV10": 5.17, "r²SCAN": 5.13, "PBEsol": 5.77, "LDA": 5.8, "HSE06": 4.69}, "e33_C_per_m2": {"r²SCAN+rVV10": -1.48, "r²SCAN": -1.37, "PBEsol": -1.54, "LDA": -1.86, "HSE06": -1.33}, "e31_C_per_m2": {"r²SCAN+rVV10": -1.44, "r²SCAN": -1.54, "PBEsol": -1.4, "LDA": -1.13, "HSE06": -1.59}, "e32_C_per_m2": {"r²SCAN+rVV10": -1.98, "r²SCAN": -1.87, "PBEsol": -2.03, "LDA": -2.33, "HSE06": -1.75}, "e15_C_per_m2": {"r²SCAN+rVV10": -0.13, "r²SCAN": -0.15, "PBEsol": -0.11, "LDA": -0.06, "HSE06": -0.17}, "e24_C_per_m2": {"r²SCAN+rVV10": 0.71, "r²SCAN": 0.68, "PBEsol": 0.69, "LDA": 0.85, "HSE06": 0.57}, "d33_pm_per_V": {"r²SCAN+rVV10": -2.2, "r²SCAN": -1.8, "PBEsol": -2.4, "LDA": -3.4, "HSE06": -1.8}, "d31_pm_per_V": {"r²SCAN+rVV10": -2.2, "r²SCAN": -3.1, "PBEsol": -1.9, "LDA": 0.5, "HSE06": -3.6}, "d32_pm_per_V": {"r²SCAN+rVV10": -4.4, "r²SCAN": -3.8, "PBEsol": -4.9, "LDA": -6.5, "HSE06": -3.1}, "d15_pm_per_V": {"r²SCAN+rVV10": -2.2, "r²SCAN": -2.9, "PBEsol": -2.0, "LDA": -1.1, "HSE06": -3.4}, "d24_pm_per_V": {"r²SCAN+rVV10": 10.8, "r²SCAN": 10.2, "PBEsol": 11.2, "LDA": 14.4, "HSE06": 8.1}, "d33f_pm_per_V": {"r²SCAN+rVV10": -4.24, "r²SCAN": -3.88, "PBEsol": -4.6, "LDA": -5.56, "HSE06": -3.66}, "C11_C22_C33_GPa": {"r²SCAN+rVV10": [297, 346, 348], "r²SCAN": [287, 345, 350], "PBEsol": [290, 330, 335], "LDA": [313, 344, 346], "HSE06": [286, 359, 361]}, "C23_C13_C12_GPa": {"r²SCAN+rVV10": [117, 85, 116], "r²SCAN": [119, 83, 112], "PBEsol": [115, 90, 116], "LDA": [118, 99, 128], "HSE06": [122, 79, 112]}, "C44_C55_C66_GPa": {"r²SCAN+rVV10": [67, 56, 81], "r²SCAN": [66, 51, 77], "PBEsol": [63, 50, 77], "LDA": [64, 55, 82], "HSE06": [69, 49, 78]}, "Hill_bulk_and_shear_moduli_GPa": {"r²SCAN+rVV10": [179, 82], "r²SCAN": [177, 79], "PBEsol": [177, 76], "LDA": [187, 80], "HSE06": [179, 81]}, "gap_eV": {"r²SCAN+rVV10": 1.67, "r²SCAN": 1.7, "PBEsol": 0.61, "LDA": 0.3, "HSE06": 3.64}, "lattice_constants_A": {"r²SCAN+rVV10": [5.26, 5.045, 5.08], "r²SCAN": [5.281, 5.057, 5.094], "PBEsol": [5.251, 5.035, 5.069], "LDA": [5.2, 4.999, 5.028], "HSE06": [5.266, 5.043, 5.081]}, "what_explains_them_in_r²SCAN+rVV10": {"volume_per_cation_site_A3": 33.7, "density_g_per_cm3": 5.804, "by_element": {"Fe": {"coordination": 5.1, "bond_A": 1.998, "bader_charge_e": 1.87, "mean_born_charge_e": 3.67, "shift_against_O_pm_per_MV_per_cm": 1.29, "shift_against_O_pm_per_percent_of_strain": -0.88}, "Zr": {"coordination": 6.4, "bond_A": 2.133, "bader_charge_e": 2.68, "mean_born_charge_e": 5.36, "shift_against_O_pm_per_MV_per_cm": 1.25, "shift_against_O_pm_per_percent_of_strain": -1.04}, "O": {"coordination": 3.3, "bond_A": 2.116, "bader_charge_e": -1.33, "mean_born_charge_e": -2.66}}, "largest_shear_stress_that_the_held_shape_leaves_GPa": 1.3, "anions'_mean_polar_shift_A": 0.206, "moment_muB": 20.0, "vacancies'_and_guest_anions'_sites": [{"what": "anion vacancy", "bonded_sites": ["Fe", "Zr", "Zr"], "nearest_dopant_A": 2.1, "nearest_vacancy_A": 2.7}, {"what": "anion vacancy", "bonded_sites": ["Fe", "Zr", "Zr"], "nearest_dopant_A": 2.2, "nearest_vacancy_A": 2.7}], "effective_polar_frequency_per_cm": 283, "ions'_part_of_the_permittivity_33": {"linear": 28.5, "between fields of ±1 MV/cm": 28.8}, "with_the_ions_clamped": {"e33_C_per_m2": 0.5, "C33_GPa": 418}, "ions'_part_of_e33_C_per_m2": {"linear": -1.98, "between strains of ±0.5%": -1.97}}}, "tetragonal (P4₂/nmc)": {"mean_static_permittivity": {"r²SCAN+rVV10": 28.8, "r²SCAN": 29.9, "PBEsol": 31.3, "LDA": 29.5, "HSE06": 28.6}, "static_permittivity's_principal_values": {"r²SCAN+rVV10": [24.2, 29.7, 32.7], "r²SCAN": [25.0, 30.8, 33.9], "PBEsol": [26.5, 31.4, 36.1], "LDA": [25.4, 29.6, 33.5], "HSE06": [24.0, 29.6, 32.4]}, "mean_optical_permittivity": {"r²SCAN+rVV10": 5.22, "r²SCAN": 5.19, "PBEsol": 5.81, "LDA": 5.83, "HSE06": 4.75}, "Hill_bulk_and_shear_moduli_GPa": {"r²SCAN+rVV10": [204, 80]}, "gap_eV": {"r²SCAN+rVV10": 1.78, "r²SCAN": 1.8, "PBEsol": 0.8, "LDA": 0.54, "HSE06": 3.71}, "lattice_constants_A": {"r²SCAN+rVV10": [5.149, 5.068, 5.106], "r²SCAN": [5.166, 5.08, 5.117], "PBEsol": [5.139, 5.059, 5.097], "LDA": [5.093, 5.02, 5.057], "HSE06": [5.149, 5.065, 5.101]}, "share_of_Hf_and_Zr_with_eight_bonds_of_those_that_vacancies_allow": {"r²SCAN+rVV10": 0.43, "r²SCAN": 0.43, "PBEsol": 0.38, "LDA": 0.48, "HSE06": 0.43}, "what_explains_them_in_r²SCAN+rVV10": {"volume_per_cation_site_A3": 33.31, "density_g_per_cm3": 5.872, "by_element": {"Fe": {"coordination": 4.4, "bond_A": 1.947, "bader_charge_e": 1.84, "mean_born_charge_e": 3.56, "shift_against_O_pm_per_MV_per_cm": 0.96}, "Zr": {"coordination": 6.7, "bond_A": 2.146, "bader_charge_e": 2.69, "mean_born_charge_e": 5.41, "shift_against_O_pm_per_MV_per_cm": 0.99}, "O": {"coordination": 3.3, "bond_A": 2.121, "bader_charge_e": -1.33, "mean_born_charge_e": -2.67}}, "largest_shear_stress_that_the_held_shape_leaves_GPa": 1.0, "anions'_mean_tetragonal_shift_along_a_b_c_A": [0.25, 0.04, 0.07], "moment_muB": 20.0, "vacancies'_and_guest_anions'_sites": [{"what": "anion vacancy", "bonded_sites": ["Fe", "Fe", "Zr", "Zr"], "nearest_dopant_A": 2.1, "nearest_vacancy_A": 3.3}, {"what": "anion vacancy", "bonded_sites": ["Fe", "Zr", "Zr", "Zr"], "nearest_dopant_A": 2.1, "nearest_vacancy_A": 3.3}], "effective_polar_frequency_per_cm": 278, "ions'_part_of_the_permittivity_33": {"linear": 24.7, "between fields of ±1 MV/cm": 24.8}}}, "monoclinic (P2₁/c)": {"mean_static_permittivity": {"r²SCAN+rVV10": 20.9, "r²SCAN": 21.5, "PBEsol": 22.5, "LDA": 21.3, "HSE06": 20.4}, "static_permittivity's_principal_values": {"r²SCAN+rVV10": [17.5, 21.8, 23.5], "r²SCAN": [18.0, 22.5, 23.9], "PBEsol": [18.7, 23.5, 25.2], "LDA": [17.7, 22.3, 23.9], "HSE06": [17.4, 21.2, 22.5]}, "mean_optical_permittivity": {"r²SCAN+rVV10": 5.06, "r²SCAN": 5.02, "PBEsol": 5.61, "LDA": 5.65, "HSE06": 4.57}, "Hill_bulk_and_shear_moduli_GPa": {"r²SCAN+rVV10": [154, 84]}, "gap_eV": {"r²SCAN+rVV10": 1.87, "r²SCAN": 1.93, "PBEsol": 0.86, "LDA": 0.56, "HSE06": 3.86}, "lattice_constants_A": {"r²SCAN+rVV10": [5.257, 5.094, 5.206], "r²SCAN": [5.297, 5.119, 5.205], "PBEsol": [5.267, 5.095, 5.192], "LDA": [5.207, 5.049, 5.159], "HSE06": [5.296, 5.118, 5.178]}, "what_explains_them_in_r²SCAN+rVV10": {"angles_deg": [90.0, 90.0, 98.8], "volume_per_cation_site_A3": 34.44, "density_g_per_cm3": 5.68, "by_element": {"Fe": {"coordination": 5.3, "bond_A": 2.02, "bader_charge_e": 1.86, "mean_born_charge_e": 3.76, "shift_against_O_pm_per_MV_per_cm": 0.82}, "Zr": {"coordination": 6.6, "bond_A": 2.134, "bader_charge_e": 2.67, "mean_born_charge_e": 5.31, "shift_against_O_pm_per_MV_per_cm": 0.59}, "O": {"coordination": 3.4, "bond_A": 2.12, "bader_charge_e": -1.33, "mean_born_charge_e": -2.64}}, "largest_shear_stress_that_the_held_shape_leaves_GPa": 1.5, "moment_muB": 20.0, "vacancies'_and_guest_anions'_sites": [{"what": "anion vacancy", "bonded_sites": ["Fe", "Zr", "Zr"], "nearest_dopant_A": 2.1, "nearest_vacancy_A": 2.9}, {"what": "anion vacancy", "bonded_sites": ["Fe", "Fe", "Zr", "Zr"], "nearest_dopant_A": 2.1, "nearest_vacancy_A": 2.9}], "effective_polar_frequency_per_cm": 336, "ions'_part_of_the_permittivity_33": {"linear": 16.6, "between fields of ±1 MV/cm": 16.6}}}}, "changes": {"from": "ZrO2, stress-free", "the polar phase's mean static permittivity": {"r²SCAN+rVV10": 2.9, "r²SCAN": 2.4, "PBEsol": 3.7, "LDA": 5.7, "HSE06": 1.9, "methods_agree_on_the_sign": "yes"}, "the polar phase's e33, in C/m²": {"r²SCAN+rVV10": 0.18, "r²SCAN": 0.11, "PBEsol": 0.02, "LDA": -0.08, "HSE06": 0.08, "methods_agree_on_the_sign": "no"}, "the polar phase's d33 with its plane clamped, in pm/V": {"r²SCAN+rVV10": 0.19, "r²SCAN": 0.02, "PBEsol": -0.31, "LDA": -0.8, "HSE06": -0.1, "methods_agree_on_the_sign": "no"}, "the tetragonal phase's mean static permittivity": {"r²SCAN+rVV10": -19.9, "r²SCAN": -26.9, "PBEsol": -20.2, "LDA": -10.7, "HSE06": -23.7, "methods_agree_on_the_sign": "yes"}, "the monoclinic phase's mean static permittivity": {"r²SCAN+rVV10": 1.1, "r²SCAN": 1.4, "PBEsol": 1.9, "LDA": 1.8, "HSE06": 1.2, "methods_agree_on_the_sign": "yes"}}, "r²SCAN+rVV10_structure_of_the_polar_phase": {"cell_A": [[10.521, 0.0, 0.0], [0.0, 10.09, 0.0], [0.0, 0.0, 10.159]], "fractional_positions": {"Fe": "0.9998 0.9916 0.9910; 0.7867 0.5001 0.7430; 0.4694 0.5045 0.4870; 0.4989 0.2854 0.2729", "Zr": "0.9830 0.9916 0.5031; 0.0146 0.7598 0.7552; 0.0197 0.7646 0.2483; 0.9816 0.4900 0.0032; 0.9917 0.4981 0.4987; 0.0083 0.2520 0.7554; 0.0123 0.2532 0.2553; 0.7603 0.9862 0.7599; 0.7670 0.9778 0.2403; 0.7311 0.7352 0.9801; 0.7381 0.7541 0.4982; 0.7630 0.4878 0.2595; 0.7303 0.2681 0.0078; 0.7421 0.2754 0.5277; 0.4941 0.9800 0.9775; 0.4905 0.9962 0.5002; 0.5091 0.7331 0.7305; 0.5192 0.7572 0.2446; 0.4778 0.4836 0.0104; 0.5069 0.2641 0.7470; 0.2647 0.9924 0.7498; 0.2777 0.9983 0.2432; 0.2382 0.7569 0.0012; 0.2366 0.7652 0.5003; 0.2627 0.4919 0.7510; 0.2584 0.4920 0.2514; 0.2294 0.2534 0.0038; 0.2368 0.2598 0.5022", "O": "0.8599 0.8515 0.8732; 0.8850 0.8596 0.6266; 0.8722 0.8493 0.3752; 0.9017 0.8916 0.1224; 0.9307 0.5960 0.8302; 0.8222 0.5913 0.5702; 0.9354 0.5908 0.3192; 0.8153 0.5872 0.0793; 0.8558 0.3591 0.8763; 0.8997 0.3653 0.6274; 0.8627 0.3557 0.3814; 0.8830 0.3517 0.1293; 0.9187 0.0968 0.8520; 0.8256 0.1048 0.6021; 0.9114 0.0981 0.3355; 0.6066 0.8639 0.8568; 0.6375 0.8893 0.6161; 0.6221 0.9035 0.3648; 0.6457 0.8850 0.1046; 0.6777 0.6328 0.8145; 0.5703 0.6471 0.5578; 0.6852 0.6614 0.3179; 0.5650 0.6517 0.0706; 0.5908 0.3584 0.9027; 0.6590 0.3796 0.6681; 0.6138 0.3816 0.3965; 0.6237 0.3924 0.1414; 0.6622 0.1111 0.8920; 0.5815 0.1557 0.5807; 0.7024 0.1450 0.1654; 0.3636 0.8574 0.8720; 0.3867 0.8600 0.6206; 0.3712 0.8660 0.3701; 0.3976 0.8572 0.1177; 0.4292 0.5848 0.8310; 0.3252 0.6032 0.5812; 0.4312 0.5942 0.3172; 0.3114 0.5869 0.0754; 0.3517 0.3530 0.8765; 0.3917 0.3647 0.6236; 0.3588 0.3686 0.3801; 0.3797 0.3487 0.1337; 0.4321 0.0892 0.8138; 0.3243 0.0958 0.5721; 0.4524 0.1120 0.3234; 0.3380 0.0940 0.0651; 0.1140 0.8943 0.8797; 0.1352 0.8954 0.6271; 0.1169 0.9004 0.3769; 0.1545 0.8860 0.1320; 0.1814 0.6593 0.8242; 0.0721 0.6615 0.5771; 0.1812 0.6597 0.3290; 0.0648 0.6602 0.0728; 0.1064 0.3889 0.8754; 0.1409 0.3935 0.6238; 0.1126 0.3899 0.3744; 0.1297 0.3892 0.1255; 0.1769 0.1539 0.8257; 0.0709 0.1562 0.5754; 0.1855 0.1587 0.3202; 0.0632 0.1451 0.0802"}}, "notes_on_the_results": {"doubts": ["In r²SCAN and HSE06 the polar cell lies 25 to 26% of the way from the pure phase to the tetragonal phase, so its piezoelectric constants can be far from an undistorted one's.", "In LDA the polar phase's gap is under 0.6 eV, where a functional's error in the gap can weigh heavily on the responses.", "In every method the tetragonal cell has distorted with the cell's own period, and only 38 to 48% of the Hf and Zr that could have eight bonds keep them. That can halve its permittivity.", "In LDA the tetragonal phase's gap is under 0.6 eV, where a functional's error in the gap can weigh heavily on the responses.", "In LDA the monoclinic phase's gap is under 0.6 eV, where a functional's error in the gap can weigh heavily on the responses."]}, "run_times": ["one phase's search with PET-MAD, and its r²SCAN+rVV10 relaxations in our DFT code, 6 runs (94 atoms): 1,099 to 6,927 s each on 8 vCPUs (AMD EPYC).", "r²SCAN+rVV10 relaxations and responses to fields and strains, for 3 phases, in our DFT code (94 atoms): 395 s on one H200.", "the phases relaxed again in r²SCAN, in our DFT code, with steps from PET-MAD (94 atoms): 731 s on 8 vCPUs (AMD EPYC).", "r²SCAN relaxations and responses to fields and strains, for 3 phases, in our DFT code (94 atoms): 275 s on one H200.", "the phases relaxed again in PBEsol, in our DFT code, with steps from PET-MAD (94 atoms): 479 s on 8 vCPUs (AMD EPYC).", "PBEsol relaxations and responses to fields and strains, for 3 phases, in our DFT code (94 atoms): 143 s on one H200.", "the phases relaxed again in LDA, in our DFT code, with steps from PET-MAD (94 atoms): 343 s on 8 vCPUs (AMD EPYC).", "LDA relaxations and responses to fields and strains, for 3 phases, in our DFT code (94 atoms): 154 s on one H200.", "HSE06 relaxations and responses to fields and strains, for 3 phases, in our DFT code (94 atoms): 760 s on one H200."]}